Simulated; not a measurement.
{"material": "amorphous Nd₂O₃ on 4H-SiC", "family": "amorphous insulators on GaN and silicon carbide", "design": {"channel": "4H-SiC", "host": "Nd", "guest": null, "share": 0.5, "nitrogen": 0}, "what": "one periodic stack of amorphous Nd₂O₃ and 4H-SiC(0001), with two interfaces", "formula": "Nd34C120H24O63Si120", "method": "Quenched from the melt with the learned potential PET-MAD, and partly relaxed in r²SCAN (our DFT code) with the channel's inner planes held. The barriers use this stack's line-up, HSE06 edges for the channel, and dielectric-dependent PBE0 edges for the vibrating glass. The channel is two mirrored halves, whose backs are capped with hydrogen and face each other across a gap.", "check_against_measurements": {"summary": "Barriers for holes were compared with 18 photoemission values from three groups, mostly of simple oxides on GaN. A change of insulator within one group's values was 0.63 eV off, against 1.03 eV for predicting no change, but among the metal oxides alone it was hardly better than predicting no change. Barriers for electrons failed the same check (1.6 eV off, no better than no change), and oxynitrides, the interface's own dipole and the other properties are unchecked.", "properties": {"barrier for holes": {"bar": "missed, with an error in a change of 0.63 eV, where 0.5 was allowed and predicting no change gives 1.03", "least_change_taken_as_resolved": "0.65 eV"}}, "failed": {"barrier for electrons": "an error in a change of 1.63 eV, against a bar of 0.50 and 1.60 for predicting no change"}}, "known_limit": "Against 12 measured cases on GaN and SiC, ten of this method's conduction edges were within about 0.8 eV, as often high as low. MgO's was about 3 eV too low, and that of an oxide of Al and Ti 1.5 eV too high. So a change in the barrier for electrons between insulators was no better than predicting none. Where our DFT code holds a lanthanide's 4f shell in the core, it uses pslibrary's PAW files with an added f projector. That projector was set by agreement with VASP, so a repeat in VASP isn't wholly independent.", "caveats": ["The learned potential treated Nd as La. DFT has Nd with its 4f shell in the core, so the edges leave out any 4f levels.", "By our own rule, a cell is partly crystallised if its cations' strongest Bragg peak is over half a perfect crystal's. Glassy ones have 0.15 to 0.4 of it, and some lie between.", "The hybrid's gaps of these glasses can miss those of real films by about 2 eV either way. Silica's is 9.9 eV against a measured 8.9 (Afanas'ev and Stesmans, 2000), and MgO's barriers on GaN are 2.3 eV for holes and 0.1 for electrons, against a measured 1.2 and 2.8 (Supardan and colleagues, 2019)."], "caution": "Some of these results are doubtful; see the notes after them.", "quench_ps": 13.8, "partly_crystallised": false, "strongest_bragg_peak_of_the_cations": 0.436, "barriers_ev": {"electrons": -1.087, "holes": 2.903}, "r2scan_gap_at_one_k_point_ev": 1.501, "largest_force_left_ev_angstrom": 0.505, "structure_from_learned_potential": {"lattice_angstrom": [[9.228, 5.328, 0.0], [-9.228, 5.328, 0.0], [0.0, 0.0, 46.223]], "sites_fractional": [["Si", 0.0048, 0.4994, 0.5924], ["Si", 0.1586, 0.8273, 0.5926], ["Si", 0.9937, 0.9926, 0.5927], ["Si", 0.1706, 0.3384, 0.5934], ["Si", 0.3358, 0.6775, 0.5913], ["Si", 0.3305, 0.1646, 0.5952], ["Si", 0.5004, 0.5083, 0.5946], ["Si", 0.6656, 0.8382, 0.5919], ["Si", 0.5042, 0.0046, 0.5937], ["Si", 0.6731, 0.3362, 0.5943], ["Si", 0.8306, 0.667, 0.5935], ["Si", 0.8437, 0.1684, 0.5916], ["C", 0.1657, 0.6672, 0.5782], ["C", 0.3318, 0.999, 0.5808], ["C", 0.1651, 0.1659, 0.5808], ["C", 0.3354, 0.5058, 0.5797], ["C", 0.5021, 0.84, 0.5781], ["C", 0.5008, 0.3355, 0.5821], ["C", 0.666, 0.669, 0.5795], ["C", 0.8339, 0.9994, 0.578], ["C", 0.6721, 0.17, 0.58], ["C", 0.8361, 0.5019, 0.58], ["C", 0.9964, 0.8305, 0.5786], ["C", 0.0055, 0.3359, 0.5783], ["Si", 0.1662, 0.6667, 0.538], ["Si", 0.333, 0.9999, 0.5392], ["Si", 0.1664, 0.1664, 0.5392], ["Si", 0.3338, 0.5009, 0.5387], ["Si", 0.5004, 0.8348, 0.538], ["Si", 0.5, 0.3337, 0.5396], ["Si", 0.6663, 0.6668, 0.5386], ["Si", 0.8334, 0.9997, 0.5379], ["Si", 0.6675, 0.1673, 0.5388], ["Si", 0.8337, 0.5003, 0.5388], ["Si", 0.9991, 0.8326, 0.5382], ["Si", 0.0012, 0.3339, 0.538], ["C", 0.1667, 0.5, 0.5249], ["C", 0.3333, 0.8333, 0.5249], ["C", 0.1667, 1.0, 0.5249], ["C", 0.3333, 0.3333, 0.5249], ["C", 0.5, 0.6667, 0.5249], ["C", 0.5, 0.1667, 0.5249], ["C", 0.6667, 0.5, 0.5249], ["C", 0.8333, 0.8333, 0.5249], ["C", 0.6667, 1.0, 0.5249], ["C", 0.8333, 0.3333, 0.5249], ["C", 0.0, 0.6667, 0.5249], ["C", 0.0, 0.1667, 0.5249], ["Si", 0.1667, 0.5, 0.4839], ["Si", 0.3333, 0.8333, 0.4839], ["Si", 0.1667, 1.0, 0.4839], ["Si", 0.3333, 0.3333, 0.4839], ["Si", 0.5, 0.6667, 0.4839], ["Si", 0.5, 0.1667, 0.4839], ["Si", 0.6667, 0.5, 0.4839], ["Si", 0.8333, 0.8333, 0.4839], ["Si", 0.6667, 1.0, 0.4839], ["Si", 0.8333, 0.3333, 0.4839], ["Si", 0.0, 0.6667, 0.4839], ["Si", 0.0, 0.1667, 0.4839], ["C", 0.1667, 0.6667, 0.4703], ["C", 0.3333, 0.0, 0.4703], ["C", 0.1667, 0.1667, 0.4703], ["C", 0.3333, 0.5, 0.4703], ["C", 0.5, 0.8333, 0.4703], ["C", 0.5, 0.3333, 0.4703], ["C", 0.6667, 0.6667, 0.4703], ["C", 0.8333, 0.0, 0.4703], ["C", 0.6667, 0.1667, 0.4703], ["C", 0.8333, 0.5, 0.4703], ["C", 0.0, 0.8333, 0.4703], ["C", 0.0, 0.3333, 0.4703], ["Si", 0.1667, 0.6667, 0.4294], ["Si", 0.3333, 0.0, 0.4294], ["Si", 0.1667, 0.1667, 0.4294], ["Si", 0.3333, 0.5, 0.4294], ["Si", 0.5, 0.8333, 0.4294], ["Si", 0.5, 0.3333, 0.4294], ["Si", 0.6667, 0.6667, 0.4294], ["Si", 0.8333, 0.0, 0.4294], ["Si", 0.6667, 0.1667, 0.4294], ["Si", 0.8333, 0.5, 0.4294], ["Si", 0.0, 0.8333, 0.4294], ["Si", 0.0, 0.3333, 0.4294], ["C", 1.0, 0.5, 0.416], ["C", 0.1667, 0.8333, 0.416], ["C", 0.0, 0.0, 0.416], ["C", 0.1667, 0.3333, 0.416], ["C", 0.3333, 0.6667, 0.416], ["C", 0.3333, 0.1667, 0.416], ["C", 0.5, 0.5, 0.416], ["C", 0.6667, 0.8333, 0.416], ["C", 0.5, 1.0, 0.416], ["C", 0.6667, 0.3333, 0.416], ["C", 0.8333, 0.6667, 0.416], ["C", 0.8333, 0.1667, 0.416], ["Si", 1.0, 0.5, 0.375], ["Si", 0.1667, 0.8333, 0.375], ["Si", 0.0, 0.0, 0.375], ["Si", 0.1667, 0.3333, 0.375], ["Si", 0.3333, 0.6667, 0.375], ["Si", 0.3333, 0.1667, 0.375], ["Si", 0.5, 0.5, 0.375], ["Si", 0.6667, 0.8333, 0.375], ["Si", 0.5, 1.0, 0.375], ["Si", 0.6667, 0.3333, 0.375], ["Si", 0.8333, 0.6667, 0.375], ["Si", 0.8333, 0.1667, 0.375], ["C", 0.1667, 0.6667, 0.3613], ["C", 0.3333, 0.0, 0.3613], ["C", 0.1667, 0.1667, 0.3613], ["C", 0.3333, 0.5, 0.3613], ["C", 0.5, 0.8333, 0.3613], ["C", 0.5, 0.3333, 0.3613], ["C", 0.6667, 0.6667, 0.3613], ["C", 0.8333, 0.0, 0.3613], ["C", 0.6667, 0.1667, 0.3613], ["C", 0.8333, 0.5, 0.3613], ["C", 0.0, 0.8333, 0.3613], ["C", 0.0, 0.3333, 0.3613], ["H", 0.1667, 0.6667, 0.3382], ["H", 0.3333, 0.0, 0.3382], ["H", 0.1667, 0.1667, 0.3382], ["H", 0.3333, 0.5, 0.3382], ["H", 0.5, 0.8333, 0.3382], ["H", 0.5, 0.3333, 0.3382], ["H", 0.6667, 0.6667, 0.3382], ["H", 0.8333, 0.0, 0.3382], ["H", 0.6667, 0.1667, 0.3382], ["H", 0.8333, 0.5, 0.3382], ["H", 0.0, 0.8333, 0.3382], ["H", 0.0, 0.3333, 0.3382], ["Si", 0.9955, 0.4978, 0.9993], ["Si", 0.1659, 0.8324, 0.9999], ["Si", 0.0007, 0.9964, 0.0005], ["Si", 0.1692, 0.3352, 0.9978], ["Si", 0.3361, 0.6717, 0.9982], ["Si", 0.3333, 0.1648, 0.9995], ["Si", 0.5023, 0.5085, 0.9996], ["Si", 0.6718, 0.8374, 0.001], ["Si", 0.5039, 0.004, 0.9997], ["Si", 0.6631, 0.3365, 0.9992], ["Si", 0.8287, 0.6629, 0.0011], ["Si", 0.8381, 0.1662, 0.0003], ["C", 0.1663, 0.6656, 0.0125], ["C", 0.3341, 0.9995, 0.0134], ["C", 0.1673, 0.1674, 0.0126], ["C", 0.3329, 0.5031, 0.0124], ["C", 0.5018, 0.8359, 0.0131], ["C", 0.4974, 0.3359, 0.0129], ["C", 0.6668, 0.6691, 0.0146], ["C", 0.8374, 0.0017, 0.0144], ["C", 0.6701, 0.1706, 0.0128], ["C", 0.831, 0.498, 0.0139], ["C", 0.9993, 0.8304, 0.014], ["C", 0.0031, 0.3347, 0.0128], ["Si", 0.1667, 0.6663, 0.0539], ["Si", 0.3334, 0.9999, 0.0543], ["Si", 0.1669, 0.1673, 0.054], ["Si", 0.3329, 0.5005, 0.0538], ["Si", 0.4998, 0.8335, 0.0542], ["Si", 0.4995, 0.3339, 0.0541], ["Si", 0.6664, 0.6668, 0.0549], ["Si", 0.8342, 0.0004, 0.0548], ["Si", 0.6674, 0.1676, 0.0541], ["Si", 0.8328, 0.4992, 0.0545], ["Si", 1.0, 0.8328, 0.0546], ["Si", 0.0009, 0.3337, 0.054], ["C", 0.1667, 0.5, 0.068], ["C", 0.3333, 0.8333, 0.068], ["C", 0.1667, 1.0, 0.068], ["C", 0.3333, 0.3333, 0.068], ["C", 0.5, 0.6667, 0.068], ["C", 0.5, 0.1667, 0.068], ["C", 0.6667, 0.5, 0.068], ["C", 0.8333, 0.8333, 0.068], ["C", 0.6667, 1.0, 0.068], ["C", 0.8333, 0.3333, 0.068], ["C", 0.0, 0.6667, 0.068], ["C", 0.0, 0.1667, 0.068], ["Si", 0.1667, 0.5, 0.1089], ["Si", 0.3333, 0.8333, 0.1089], ["Si", 0.1667, 1.0, 0.1089], ["Si", 0.3333, 0.3333, 0.1089], ["Si", 0.5, 0.6667, 0.1089], ["Si", 0.5, 0.1667, 0.1089], ["Si", 0.6667, 0.5, 0.1089], ["Si", 0.8333, 0.8333, 0.1089], ["Si", 0.6667, 1.0, 0.1089], ["Si", 0.8333, 0.3333, 0.1089], ["Si", 0.0, 0.6667, 0.1089], ["Si", 0.0, 0.1667, 0.1089], ["C", 0.1667, 0.6667, 0.1226], ["C", 0.3333, 0.0, 0.1226], ["C", 0.1667, 0.1667, 0.1226], ["C", 0.3333, 0.5, 0.1226], ["C", 0.5, 0.8333, 0.1226], ["C", 0.5, 0.3333, 0.1226], ["C", 0.6667, 0.6667, 0.1226], ["C", 0.8333, 0.0, 0.1226], ["C", 0.6667, 0.1667, 0.1226], ["C", 0.8333, 0.5, 0.1226], ["C", 0.0, 0.8333, 0.1226], ["C", 0.0, 0.3333, 0.1226], ["Si", 0.1667, 0.6667, 0.1634], ["Si", 0.3333, 0.0, 0.1634], ["Si", 0.1667, 0.1667, 0.1634], ["Si", 0.3333, 0.5, 0.1634], ["Si", 0.5, 0.8333, 0.1634], ["Si", 0.5, 0.3333, 0.1634], ["Si", 0.6667, 0.6667, 0.1634], ["Si", 0.8333, 0.0, 0.1634], ["Si", 0.6667, 0.1667, 0.1634], ["Si", 0.8333, 0.5, 0.1634], ["Si", 0.0, 0.8333, 0.1634], ["Si", 0.0, 0.3333, 0.1634], ["C", 1.0, 0.5, 0.1769], ["C", 0.1667, 0.8333, 0.1769], ["C", 0.0, 0.0, 0.1769], ["C", 0.1667, 0.3333, 0.1769], ["C", 0.3333, 0.6667, 0.1769], ["C", 0.3333, 0.1667, 0.1769], ["C", 0.5, 0.5, 0.1769], ["C", 0.6667, 0.8333, 0.1769], ["C", 0.5, 1.0, 0.1769], ["C", 0.6667, 0.3333, 0.1769], ["C", 0.8333, 0.6667, 0.1769], ["C", 0.8333, 0.1667, 0.1769], ["Si", 1.0, 0.5, 0.2179], ["Si", 0.1667, 0.8333, 0.2179], ["Si", 0.0, 0.0, 0.2179], ["Si", 0.1667, 0.3333, 0.2179], ["Si", 0.3333, 0.6667, 0.2179], ["Si", 0.3333, 0.1667, 0.2179], ["Si", 0.5, 0.5, 0.2179], ["Si", 0.6667, 0.8333, 0.2179], ["Si", 0.5, 1.0, 0.2179], ["Si", 0.6667, 0.3333, 0.2179], ["Si", 0.8333, 0.6667, 0.2179], ["Si", 0.8333, 0.1667, 0.2179], ["C", 0.1667, 0.6667, 0.2315], ["C", 0.3333, 0.0, 0.2315], ["C", 0.1667, 0.1667, 0.2315], ["C", 0.3333, 0.5, 0.2315], ["C", 0.5, 0.8333, 0.2315], ["C", 0.5, 0.3333, 0.2315], ["C", 0.6667, 0.6667, 0.2315], ["C", 0.8333, 0.0, 0.2315], ["C", 0.6667, 0.1667, 0.2315], ["C", 0.8333, 0.5, 0.2315], ["C", 0.0, 0.8333, 0.2315], ["C", 0.0, 0.3333, 0.2315], ["H", 0.1667, 0.6667, 0.2547], ["H", 0.3333, 0.0, 0.2547], ["H", 0.1667, 0.1667, 0.2547], ["H", 0.3333, 0.5, 0.2547], ["H", 0.5, 0.8333, 0.2547], ["H", 0.5, 0.3333, 0.2547], ["H", 0.6667, 0.6667, 0.2547], ["H", 0.8333, 0.0, 0.2547], ["H", 0.6667, 0.1667, 0.2547], ["H", 0.8333, 0.5, 0.2547], ["H", 0.0, 0.8333, 0.2547], ["H", 0.0, 0.3333, 0.2547], ["Nd", 0.3384, 0.9733, 0.9302], ["O", 0.3561, 0.9679, 0.8433], ["O", 0.3938, 0.0234, 0.7523], ["O", 0.3425, 0.6827, 0.9621], ["Nd", 0.0853, 0.1433, 0.6592], ["O", 0.4308, 0.7606, 0.7513], ["Nd", 0.5583, 0.7553, 0.9286], ["O", 0.5458, 0.9598, 0.9087], ["O", 0.6481, 0.3375, 0.9637], ["Nd", 0.8099, 0.8345, 0.8569], ["O", 0.7046, 0.3773, 0.7817], ["O", 0.4636, 0.3736, 0.7564], ["O", 0.4986, 0.5235, 0.6305], ["O", 0.4269, 0.567, 0.8014], ["O", 0.9834, 0.4897, 0.9639], ["O", 0.1476, 0.7278, 0.7886], ["Nd", 0.4554, 0.5604, 0.7283], ["Nd", 0.7278, 0.1677, 0.6596], ["O", 0.832, 0.6595, 0.7598], ["Nd", 0.7441, 0.4473, 0.7312], ["O", 0.0033, 0.2966, 0.7973], ["O", 0.518, 0.7266, 0.69], ["O", 0.9633, 0.4778, 0.7476], ["O", 0.7924, 0.8324, 0.8027], ["Nd", 0.9402, 0.4808, 0.7993], ["O", 0.8659, 0.6211, 0.8322], ["O", 0.1201, 0.1002, 0.7644], ["O", 0.8736, 0.1706, 0.6261], ["Nd", 0.6862, 0.4218, 0.8647], ["Nd", 0.2772, 0.1369, 0.8596], ["Nd", 0.3081, 0.9354, 0.6598], ["O", 0.1834, 0.3494, 0.629], ["O", 0.5067, 0.5283, 0.9643], ["O", 0.7797, 0.2963, 0.8404], ["O", 0.8634, 0.3739, 0.6924], ["O", 0.6607, 0.8474, 0.6268], ["Nd", 0.1277, 0.7527, 0.8539], ["Nd", 0.7336, 0.7794, 0.6631], ["O", 0.5129, 0.0178, 0.6292], ["Nd", 0.4012, 0.5427, 0.8582], ["O", 0.8195, 0.6624, 0.6291], ["Nd", 0.969, 0.2786, 0.7252], ["Nd", 0.3013, 0.1492, 0.7263], ["O", 0.3233, 0.1581, 0.6312], ["O", 0.5352, 0.2378, 0.8981], ["O", 0.2091, 0.1169, 0.9069], ["Nd", 0.0164, 0.865, 0.7871], ["O", 0.1367, 0.7458, 0.9037], ["Nd", 0.1835, 0.6758, 0.738], ["Nd", 0.652, 0.5697, 0.7961], ["O", 0.335, 0.3631, 0.6919], ["Nd", 0.5132, 0.3574, 0.6606], ["O", 0.0675, 0.9357, 0.8386], ["Nd", 0.4201, 0.3476, 0.9327], ["Nd", 0.8103, 0.0583, 0.7945], ["Nd", 0.958, 0.7823, 0.9337], ["Nd", 0.592, 0.0261, 0.8607], ["Nd", 0.5085, 0.174, 0.7947], ["O", 0.5117, 0.0159, 0.9643], ["O", 0.333, 0.1559, 0.9638], ["O", 0.1669, 0.564, 0.8417], ["O", 0.6853, 0.8467, 0.9661], ["O", 0.8479, 0.16, 0.9647], ["O", 0.1698, 0.0124, 0.6882], ["O", 0.2092, 0.2981, 0.8416], ["O", 0.8143, 0.6498, 0.9662], ["O", 0.1881, 0.6948, 0.6872], ["Nd", 0.948, 0.5916, 0.6607], ["O", 0.7554, 0.1323, 0.7488], ["O", 0.687, 0.3403, 0.6303], ["Nd", 0.3916, 0.7679, 0.8037], ["O", 0.0003, 0.9823, 0.9651], ["O", 0.5068, 0.1322, 0.6925], ["O", 0.0162, 0.4941, 0.6277], ["O", 0.6312, 0.6011, 0.8772], ["O", 0.975, 0.9683, 0.6278], ["Nd", 0.9968, 0.3034, 0.8557], ["O", 0.4973, 0.3388, 0.8309], ["O", 0.133, 0.8062, 0.6277], ["O", 0.1731, 0.3349, 0.9616], ["O", 0.8712, 0.0904, 0.6884], ["O", 0.948, 0.3089, 0.9056], ["O", 0.3396, 0.7056, 0.626], ["O", 0.1632, 0.832, 0.9642], ["O", 0.8281, 0.0579, 0.8466], ["Nd", 0.15, 0.5364, 0.9299], ["O", 0.5295, 0.7899, 0.8487], ["Nd", 0.7142, 0.2155, 0.9347], ["Nd", 0.0058, 0.1316, 0.9298], ["Nd", 0.5534, 0.9774, 0.7258], ["O", 0.581, 0.0082, 0.8039], ["O", 0.8524, 0.8975, 0.9062], ["O", 0.6969, 0.5528, 0.6897], ["Nd", 0.2986, 0.5594, 0.6605], ["Nd", 0.2337, 0.3351, 0.7895], ["O", 0.2149, 0.4639, 0.7405], ["O", 0.3428, 0.5152, 0.9069]]}, "structure_after_r2scan": {"lattice_angstrom": [[9.228, 5.328, 0.0], [-9.228, 5.328, 0.0], [0.0, 0.0, 46.223]], "sites_fractional": [["Si", 0.0075, 0.4987, 0.5926], ["Si", 0.1556, 0.8242, 0.5929], ["Si", 0.9937, 0.9932, 0.593], ["Si", 0.1688, 0.3352, 0.5933], ["Si", 0.3363, 0.6777, 0.5914], ["Si", 0.3279, 0.1615, 0.5953], ["Si", 0.5005, 0.5099, 0.5945], ["Si", 0.666, 0.8414, 0.5921], ["Si", 0.5007, 0.0029, 0.5939], ["Si", 0.6731, 0.3355, 0.5954], ["Si", 0.8304, 0.6675, 0.5942], ["Si", 0.842, 0.1686, 0.5921], ["C", 0.166, 0.6666, 0.5782], ["C", 0.3293, 0.9971, 0.581], ["C", 0.165, 0.165, 0.5807], ["C", 0.3343, 0.5048, 0.58], ["C", 0.5016, 0.84, 0.5781], ["C", 0.5004, 0.3354, 0.5833], ["C", 0.6664, 0.6705, 0.58], ["C", 0.8343, 0.0009, 0.5782], ["C", 0.6699, 0.1692, 0.5806], ["C", 0.8366, 0.5016, 0.5811], ["C", 0.9953, 0.8302, 0.5789], ["C", 0.0044, 0.3345, 0.5784], ["Si", 0.1663, 0.6665, 0.538], ["Si", 0.3322, 0.999, 0.5392], ["Si", 0.1661, 0.1659, 0.5391], ["Si", 0.3336, 0.5009, 0.5387], ["Si", 0.5004, 0.835, 0.538], ["Si", 0.5, 0.3336, 0.5398], ["Si", 0.6666, 0.6674, 0.5388], ["Si", 0.8335, 0.0, 0.5381], ["Si", 0.6673, 0.1671, 0.5391], ["Si", 0.8341, 0.5003, 0.5392], ["Si", 0.9987, 0.8323, 0.5384], ["Si", 0.0011, 0.3336, 0.5381], ["C", 0.1667, 0.5, 0.5249], ["C", 0.3333, 0.8333, 0.5249], ["C", 0.1667, 1.0, 0.5249], ["C", 0.3333, 0.3333, 0.5249], ["C", 0.5, 0.6667, 0.5249], ["C", 0.5, 0.1667, 0.5249], ["C", 0.6667, 0.5, 0.5249], ["C", 0.8333, 0.8333, 0.5249], ["C", 0.6667, 1.0, 0.5249], ["C", 0.8333, 0.3333, 0.5249], ["C", 0.0, 0.6667, 0.5249], ["C", 0.0, 0.1667, 0.5249], ["Si", 0.1667, 0.5, 0.4839], ["Si", 0.3333, 0.8333, 0.4839], ["Si", 0.1667, 1.0, 0.4839], ["Si", 0.3333, 0.3333, 0.4839], ["Si", 0.5, 0.6667, 0.4839], ["Si", 0.5, 0.1667, 0.4839], ["Si", 0.6667, 0.5, 0.4839], ["Si", 0.8333, 0.8333, 0.4839], ["Si", 0.6667, 1.0, 0.4839], ["Si", 0.8333, 0.3333, 0.4839], ["Si", 0.0, 0.6667, 0.4839], ["Si", 0.0, 0.1667, 0.4839], ["C", 0.1667, 0.6667, 0.4703], ["C", 0.3333, 0.0, 0.4703], ["C", 0.1667, 0.1667, 0.4703], ["C", 0.3333, 0.5, 0.4703], ["C", 0.5, 0.8333, 0.4703], ["C", 0.5, 0.3333, 0.4703], ["C", 0.6667, 0.6667, 0.4703], ["C", 0.8333, 0.0, 0.4703], ["C", 0.6667, 0.1667, 0.4703], ["C", 0.8333, 0.5, 0.4703], ["C", 0.0, 0.8333, 0.4703], ["C", 0.0, 0.3333, 0.4703], ["Si", 0.1667, 0.6667, 0.4294], ["Si", 0.3333, 0.0, 0.4294], ["Si", 0.1667, 0.1667, 0.4294], ["Si", 0.3333, 0.5, 0.4294], ["Si", 0.5, 0.8333, 0.4294], ["Si", 0.5, 0.3333, 0.4294], ["Si", 0.6667, 0.6667, 0.4294], ["Si", 0.8333, 0.0, 0.4294], ["Si", 0.6667, 0.1667, 0.4294], ["Si", 0.8333, 0.5, 0.4294], ["Si", 0.0, 0.8333, 0.4294], ["Si", 0.0, 0.3333, 0.4294], ["C", 1.0, 0.5, 0.416], ["C", 0.1667, 0.8333, 0.416], ["C", 0.0, 0.0, 0.416], ["C", 0.1667, 0.3333, 0.416], ["C", 0.3333, 0.6667, 0.416], ["C", 0.3333, 0.1667, 0.416], ["C", 0.5, 0.5, 0.416], ["C", 0.6667, 0.8333, 0.416], ["C", 0.5, 1.0, 0.416], ["C", 0.6667, 0.3333, 0.416], ["C", 0.8333, 0.6667, 0.416], ["C", 0.8333, 0.1667, 0.416], ["Si", 1.0, 0.5, 0.375], ["Si", 0.1667, 0.8333, 0.375], ["Si", 0.0, 0.0, 0.375], ["Si", 0.1667, 0.3333, 0.375], ["Si", 0.3333, 0.6667, 0.375], ["Si", 0.3333, 0.1667, 0.375], ["Si", 0.5, 0.5, 0.375], ["Si", 0.6667, 0.8333, 0.375], ["Si", 0.5, 1.0, 0.375], ["Si", 0.6667, 0.3333, 0.375], ["Si", 0.8333, 0.6667, 0.375], ["Si", 0.8333, 0.1667, 0.375], ["C", 0.1667, 0.6667, 0.3613], ["C", 0.3333, 0.0, 0.3613], ["C", 0.1667, 0.1667, 0.3613], ["C", 0.3333, 0.5, 0.3613], ["C", 0.5, 0.8333, 0.3613], ["C", 0.5, 0.3333, 0.3613], ["C", 0.6667, 0.6667, 0.3613], ["C", 0.8333, 0.0, 0.3613], ["C", 0.6667, 0.1667, 0.3613], ["C", 0.8333, 0.5, 0.3613], ["C", 0.0, 0.8333, 0.3613], ["C", 0.0, 0.3333, 0.3613], ["H", 0.1667, 0.6667, 0.3382], ["H", 0.3333, 0.0, 0.3382], ["H", 0.1667, 0.1667, 0.3382], ["H", 0.3333, 0.5, 0.3382], ["H", 0.5, 0.8333, 0.3382], ["H", 0.5, 0.3333, 0.3382], ["H", 0.6667, 0.6667, 0.3382], ["H", 0.8333, 0.0, 0.3382], ["H", 0.6667, 0.1667, 0.3382], ["H", 0.8333, 0.5, 0.3382], ["H", 0.0, 0.8333, 0.3382], ["H", 0.0, 0.3333, 0.3382], ["Si", 0.9967, 0.4985, 0.9991], ["Si", 0.1676, 0.8322, 0.0005], ["Si", 1.0, 0.993, 0.0006], ["Si", 0.1678, 0.3322, 0.9977], ["Si", 0.3325, 0.6674, 0.9991], ["Si", 0.3336, 0.1634, 0.9995], ["Si", 0.5018, 0.5069, 0.9993], ["Si", 0.6719, 0.8353, 0.0005], ["Si", 0.5032, 0.001, 0.9996], ["Si", 0.6641, 0.3332, 0.9987], ["Si", 0.8267, 0.6596, 0.0008], ["Si", 0.8394, 0.1645, 0.9995], ["C", 0.1659, 0.6649, 0.0129], ["C", 0.3353, 0.9992, 0.0135], ["C", 0.1668, 0.1651, 0.0123], ["C", 0.3318, 0.4999, 0.0124], ["C", 0.5008, 0.8329, 0.0127], ["C", 0.4985, 0.3349, 0.0124], ["C", 0.6662, 0.6674, 0.0145], ["C", 0.8371, 0.9998, 0.0141], ["C", 0.6704, 0.1676, 0.0123], ["C", 0.8309, 0.4959, 0.0136], ["C", 0.9989, 0.8278, 0.0138], ["C", 0.0027, 0.3339, 0.0124], ["Si", 0.1664, 0.666, 0.0541], ["Si", 0.3337, 0.9999, 0.0544], ["Si", 0.1667, 0.1669, 0.0539], ["Si", 0.3326, 0.4998, 0.0538], ["Si", 0.4998, 0.833, 0.0541], ["Si", 0.4998, 0.3339, 0.0539], ["Si", 0.6663, 0.6666, 0.0547], ["Si", 0.8341, 0.0, 0.0546], ["Si", 0.6677, 0.1671, 0.0539], ["Si", 0.8326, 0.4987, 0.0543], ["Si", 0.9995, 0.832, 0.0546], ["Si", 0.0007, 0.3335, 0.0538], ["C", 0.1667, 0.5, 0.068], ["C", 0.3333, 0.8333, 0.068], ["C", 0.1667, 1.0, 0.068], ["C", 0.3333, 0.3333, 0.068], ["C", 0.5, 0.6667, 0.068], ["C", 0.5, 0.1667, 0.068], ["C", 0.6667, 0.5, 0.068], ["C", 0.8333, 0.8333, 0.068], ["C", 0.6667, 1.0, 0.068], ["C", 0.8333, 0.3333, 0.068], ["C", 0.0, 0.6667, 0.068], ["C", 0.0, 0.1667, 0.068], ["Si", 0.1667, 0.5, 0.1089], ["Si", 0.3333, 0.8333, 0.1089], ["Si", 0.1667, 1.0, 0.1089], ["Si", 0.3333, 0.3333, 0.1089], ["Si", 0.5, 0.6667, 0.1089], ["Si", 0.5, 0.1667, 0.1089], ["Si", 0.6667, 0.5, 0.1089], ["Si", 0.8333, 0.8333, 0.1089], ["Si", 0.6667, 1.0, 0.1089], ["Si", 0.8333, 0.3333, 0.1089], ["Si", 0.0, 0.6667, 0.1089], ["Si", 0.0, 0.1667, 0.1089], ["C", 0.1667, 0.6667, 0.1226], ["C", 0.3333, 0.0, 0.1226], ["C", 0.1667, 0.1667, 0.1226], ["C", 0.3333, 0.5, 0.1226], ["C", 0.5, 0.8333, 0.1226], ["C", 0.5, 0.3333, 0.1226], ["C", 0.6667, 0.6667, 0.1226], ["C", 0.8333, 0.0, 0.1226], ["C", 0.6667, 0.1667, 0.1226], ["C", 0.8333, 0.5, 0.1226], ["C", 0.0, 0.8333, 0.1226], ["C", 0.0, 0.3333, 0.1226], ["Si", 0.1667, 0.6667, 0.1634], ["Si", 0.3333, 0.0, 0.1634], ["Si", 0.1667, 0.1667, 0.1634], ["Si", 0.3333, 0.5, 0.1634], ["Si", 0.5, 0.8333, 0.1634], ["Si", 0.5, 0.3333, 0.1634], ["Si", 0.6667, 0.6667, 0.1634], ["Si", 0.8333, 0.0, 0.1634], ["Si", 0.6667, 0.1667, 0.1634], ["Si", 0.8333, 0.5, 0.1634], ["Si", 0.0, 0.8333, 0.1634], ["Si", 0.0, 0.3333, 0.1634], ["C", 1.0, 0.5, 0.1769], ["C", 0.1667, 0.8333, 0.1769], ["C", 0.0, 0.0, 0.1769], ["C", 0.1667, 0.3333, 0.1769], ["C", 0.3333, 0.6667, 0.1769], ["C", 0.3333, 0.1667, 0.1769], ["C", 0.5, 0.5, 0.1769], ["C", 0.6667, 0.8333, 0.1769], ["C", 0.5, 1.0, 0.1769], ["C", 0.6667, 0.3333, 0.1769], ["C", 0.8333, 0.6667, 0.1769], ["C", 0.8333, 0.1667, 0.1769], ["Si", 1.0, 0.5, 0.2179], ["Si", 0.1667, 0.8333, 0.2179], ["Si", 0.0, 0.0, 0.2179], ["Si", 0.1667, 0.3333, 0.2179], ["Si", 0.3333, 0.6667, 0.2179], ["Si", 0.3333, 0.1667, 0.2179], ["Si", 0.5, 0.5, 0.2179], ["Si", 0.6667, 0.8333, 0.2179], ["Si", 0.5, 1.0, 0.2179], ["Si", 0.6667, 0.3333, 0.2179], ["Si", 0.8333, 0.6667, 0.2179], ["Si", 0.8333, 0.1667, 0.2179], ["C", 0.1667, 0.6667, 0.2315], ["C", 0.3333, 0.0, 0.2315], ["C", 0.1667, 0.1667, 0.2315], ["C", 0.3333, 0.5, 0.2315], ["C", 0.5, 0.8333, 0.2315], ["C", 0.5, 0.3333, 0.2315], ["C", 0.6667, 0.6667, 0.2315], ["C", 0.8333, 0.0, 0.2315], ["C", 0.6667, 0.1667, 0.2315], ["C", 0.8333, 0.5, 0.2315], ["C", 0.0, 0.8333, 0.2315], ["C", 0.0, 0.3333, 0.2315], ["H", 0.1667, 0.6667, 0.2547], ["H", 0.3333, 0.0, 0.2547], ["H", 0.1667, 0.1667, 0.2547], ["H", 0.3333, 0.5, 0.2547], ["H", 0.5, 0.8333, 0.2547], ["H", 0.5, 0.3333, 0.2547], ["H", 0.6667, 0.6667, 0.2547], ["H", 0.8333, 0.0, 0.2547], ["H", 0.6667, 0.1667, 0.2547], ["H", 0.8333, 0.5, 0.2547], ["H", 0.0, 0.8333, 0.2547], ["H", 0.0, 0.3333, 0.2547], ["Nd", 0.3349, 0.971, 0.9308], ["O", 0.3625, 0.9757, 0.842], ["O", 0.3988, 0.9988, 0.7548], ["O", 0.3302, 0.6712, 0.9625], ["Nd", 0.0812, 0.1396, 0.6599], ["O", 0.4089, 0.7159, 0.7495], ["Nd", 0.5252, 0.7402, 0.9333], ["O", 0.5395, 0.9556, 0.9083], ["O", 0.6492, 0.3272, 0.963], ["Nd", 0.8357, 0.8189, 0.8567], ["O", 0.6899, 0.3606, 0.7845], ["O", 0.474, 0.3583, 0.7484], ["O", 0.5021, 0.5306, 0.631], ["O", 0.4176, 0.5397, 0.8018], ["O", 0.9928, 0.4996, 0.9635], ["O", 0.1439, 0.6968, 0.7873], ["Nd", 0.4351, 0.526, 0.7228], ["Nd", 0.7106, 0.151, 0.6589], ["O", 0.8299, 0.6463, 0.762], ["Nd", 0.7296, 0.4429, 0.7332], ["O", 0.9877, 0.2621, 0.7977], ["O", 0.5007, 0.7194, 0.6897], ["O", 0.9404, 0.4466, 0.749], ["O", 0.8003, 0.815, 0.804], ["Nd", 0.9298, 0.4538, 0.7999], ["O", 0.874, 0.5994, 0.8319], ["O", 0.1618, 0.0783, 0.7716], ["O", 0.8683, 0.1753, 0.6268], ["Nd", 0.6745, 0.3958, 0.8608], ["Nd", 0.265, 0.1181, 0.8582], ["Nd", 0.2958, 0.9305, 0.6591], ["O", 0.1821, 0.3412, 0.629], ["O", 0.503, 0.527, 0.9639], ["O", 0.7579, 0.2566, 0.8397], ["O", 0.833, 0.3567, 0.6929], ["O", 0.661, 0.8579, 0.6269], ["Nd", 0.1518, 0.7363, 0.8549], ["Nd", 0.7047, 0.756, 0.6615], ["O", 0.5023, 0.0166, 0.6296], ["Nd", 0.385, 0.5189, 0.8565], ["O", 0.8146, 0.6587, 0.6302], ["Nd", 0.9351, 0.2521, 0.7241], ["Nd", 0.3161, 0.1231, 0.7278], ["O", 0.3178, 0.1502, 0.6317], ["O", 0.565, 0.2646, 0.9015], ["O", 0.232, 0.1207, 0.9071], ["Nd", 0.0215, 0.8361, 0.789], ["O", 0.1435, 0.7338, 0.9042], ["Nd", 0.1634, 0.6255, 0.7368], ["Nd", 0.6521, 0.5574, 0.7992], ["O", 0.3158, 0.3608, 0.6865], ["Nd", 0.4969, 0.3543, 0.6577], ["O", 0.0714, 0.9028, 0.8398], ["Nd", 0.4352, 0.3423, 0.9334], ["Nd", 0.7992, 0.0264, 0.7953], ["Nd", 0.9694, 0.7728, 0.9364], ["Nd", 0.5784, 0.9896, 0.8591], ["Nd", 0.5026, 0.1424, 0.7966], ["O", 0.5096, 0.0081, 0.9638], ["O", 0.334, 0.1526, 0.9637], ["O", 0.1173, 0.5151, 0.8414], ["O", 0.6847, 0.8447, 0.9656], ["O", 0.8539, 0.159, 0.9639], ["O", 0.1766, 0.0202, 0.6887], ["O", 0.1936, 0.2755, 0.8411], ["O", 0.8074, 0.642, 0.966], ["O", 0.1586, 0.6662, 0.6872], ["Nd", 0.9293, 0.5664, 0.659], ["O", 0.7472, 0.073, 0.7484], ["O", 0.6876, 0.3401, 0.632], ["Nd", 0.3811, 0.7407, 0.7991], ["O", 0.001, 0.9739, 0.9651], ["O", 0.4885, 0.0834, 0.6943], ["O", 0.028, 0.4933, 0.6281], ["O", 0.6273, 0.5898, 0.8595], ["O", 0.9781, 0.9708, 0.628], ["Nd", 0.9775, 0.2696, 0.8551], ["O", 0.4762, 0.2983, 0.8315], ["O", 0.1246, 0.7956, 0.6278], ["O", 0.1693, 0.33, 0.9611], ["O", 0.8636, 0.0844, 0.6864], ["O", 0.9551, 0.2869, 0.9052], ["O", 0.3433, 0.707, 0.6261], ["O", 0.1709, 0.8357, 0.9647], ["O", 0.8106, 0.0185, 0.8477], ["Nd", 0.1431, 0.505, 0.9307], ["O", 0.4397, 0.7497, 0.8492], ["Nd", 0.7056, 0.193, 0.9345], ["Nd", 0.0134, 0.1192, 0.9302], ["Nd", 0.5375, 0.9348, 0.7251], ["O", 0.5725, 0.9725, 0.8044], ["O", 0.8927, 0.8898, 0.9043], ["O", 0.6591, 0.5341, 0.692], ["Nd", 0.2717, 0.5473, 0.6583], ["Nd", 0.218, 0.3094, 0.7884], ["O", 0.1877, 0.4155, 0.7406], ["O", 0.3605, 0.5092, 0.9068]]}, "definitions": "The barrier for holes is the channel's valence edge less the insulator's, and that for electrons is the insulator's conduction edge less the channel's. By our own rule, the glass's valence edge passes over one filled level for every 20 anions, which in oxides usually puts it 0.2 to 0.7 eV under the highest, and with nitrogen can put it further. Its conduction edge passes over up to as many empty levels that are spread over fewer than ten atoms.", "notes_on_the_results": {"caveats": ["Half or more of this design's stacks partly crystallised, so its mean barriers aren't those of a wholly amorphous insulator."]}, "run_times": ["r²SCAN and HSE06 on the channel's crystal in our DFT code (8 atoms): 8 s on 16 vCPUs (Intel Xeon).", "melt, quench and vibrations of the glass with PET-MAD, 6 runs (95 atoms): 1,860 to 2,078 s each on 4 vCPUs (AMD EPYC).", "r²SCAN relaxation of the glass in our DFT code, 6 runs (95 atoms): 143 to 691 s each on 16 vCPUs (AMD EPYC, Intel Xeon).", "levels of the glass in our DFT code, once with HSE06 and twice with dielectric-dependent PBE0, 6 runs (95 atoms): 255 to 420 s each on 16 vCPUs (AMD EPYC, Intel Xeon).", "melt and quench of the insulator on the channel with PET-MAD, 10 runs (265 atoms): 585 to 1,486 s each on 16 vCPUs (AMD EPYC).", "r²SCAN relaxation of the stack in our DFT code, 10 runs (361 atoms): 249 to 399 s each on 16 vCPUs (AMD EPYC, Intel Xeon)."]}